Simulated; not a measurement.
{"formula": "HfMn2", "space_group": "P6_3/mmc", "property": "relaxed structure and ground state", "method": {"name": "r²SCAN+D4", "program": "dft", "in_general": "The crystal is relaxed with density functional theory in a plane-wave PAW code, using r²SCAN+D4, with spin. That is r²SCAN, a meta-GGA functional, with the D4 correction for dispersion forces. DFT starts from a learned potential's guess (PET-MAD or PET-OMat) where that lies near the starting structure, and from the starting structure too where the guess goes far. A few collinear magnetic orders are tried wherever a moment survives, and the relaxation keeps the starting symmetry unless such an order lowers it. All this is at 0 K, for perfectly ordered crystals, without zero-point energy, spin–orbit coupling or a Hubbard U. D4 adds an attraction between pairs of atoms, whose strength goes by their elements, their numbers of neighbours and their estimated charges, and a term for triples. For many elements the pairs' strength can change abruptly with the number of neighbours, which put steps of up to 40 meV per atom in the energies of their measured crystals as we scaled the cells. Such steps turned up with Be, Na, Mg, K, Ca, Cr, Mn, Fe, Co, Ni, Rb, Sr, Tc, Ru, Pd, In, Sn, Cs, Ba, Eu, Re, Os, Tl and Pb, though seldom with some of them. Smaller ones, of up to about 7 meV per atom, also turned up with some of the other elements, most often Mo and W.", "caveats": ["In our tests, without D4, r²SCAN made most magnetic metals' net moments too large, a few by over half. A weak moment can be several times too large, and even a large one may not be real."]}, "notes": ["In our tests, without D4, r²SCAN made most magnetic metals' net moments too large, a few by over half. A weak moment can be several times too large, and even a large one may not be real.", "The dispersion term of r²SCAN+D4 can change abruptly with an atom's number of neighbours. As we scaled measured crystals' cells, this put steps of up to 36 meV per atom in the energies of some with Mn. We didn't check this crystal or its elements' references for such a step. One could make its cell and energy wrong."], "caution": "Some of these results are doubtful; see the notes after them.", "values": {"volume_Å3_per_atom": 15.71, "density_g_per_cm3": 10.16, "formation_energy_eV_per_atom": -0.193, "band_gap_eV": 0.0, "magnetic_order": "antiferromagnetic", "net_spin_moment_μB_per_formula_unit": 0.0, "largest_atomic_spin_moment_μB": 3.15}, "structure": {"cell": {"a": 5.14, "c": 8.238}, "sites": [["Hf", "4f", "1/3", "2/3", 0.068], ["Mn", "2a", 0, 0, 0], ["Mn", "6h", 0.829, 0.658, 0.25]], "relaxed_in": "r²SCAN+D4", "starting_structure": "a measured one from the Crystallography Open Database", "before_relaxation": {"space_group": "P6_3/mmc", "cell": {"a": 4.995, "c": 8.213}, "sites": [["Hf", "4f", "1/3", "2/3", 0.063], ["Mn", "2a", 0, 0, 0], ["Mn", "6h", 0.833, 0.666, 0.25]]}}, "measured": ["Measured at an unlisted temperature: a = 4.995 Å and c = 8.213 Å (Wernick and Haszko, Journal of Physics and Chemistry of Solids 18, 207, 1961; COD 1523075). The relaxed volume is 6.2% larger. In the measured cell, the relaxed fractional coordinates put every atom within 0.05 Å of its measured place."], "notes_on_the_results": {"notes": ["Relaxed HfMn₂: space group P6_3/mmc, 12 atoms in the primitive cell, 15.71 Å³ per atom, 10.16 g/cm³", "Neighbours: Hf has 12 Mn (6 at 2.98, 3 at 2.99 and 3 at 3.02 Å) and 4 Hf (1 at 3.00 and 3 at 3.17 Å). Mn1 has 6 Mn at 2.56 Å and 6 Hf at 3.02 Å [icosahedron]. Mn2 has 6 Mn (2 at 2.50, 2 at 2.56 and 2 at 2.64 Å) and 6 Hf (4 at 2.98 and 2 at 2.99 Å) [icosahedron].", "Formation energy: −0.193 eV per atom, from hcp Hf (space group P6_3/mmc) and antiferromagnetic δ-Mn (space group Im-3m, not its usual form).", "Magnetism: antiferromagnetic, with no net moment. Spins are opposed in 2/3 of the Mn2–Mn2 pairs at 2.50 Å and in all of the Mn1–Mn2 pairs at 2.56 Å. The moments within atomic spheres, whose radii are about 0.4 of each atom's shortest bond and so grow with it, are Hf ±0.22; Mn1 ±3.15; Mn2 ±3.06 and ±2.95 μB.", "This is the lowest state found from 38 collinear starts. On one structure close to the final one, rougher runs with fewer k-points give the states these energies in meV per Mn, by the share of pairs that are opposed: this order (2/3 of Mn2–Mn2 at 2.50 Å and all of Mn1–Mn2 at 2.56 Å), −215; none of Mn2–Mn2 at 2.50 Å and all of Mn1–Mn2 at 2.56 Å, −152; 2/3 of Mn2–Mn2 at 2.50 Å and half of Mn1–Mn2 at 2.56 Å, −135; parallel on Mn1 and Mn2 with Hf opposed, 0. With each relaxed and with the full k-points, this state lies 203 meV per Mn below the state whose large Mn spins are parallel. The list leaves out further states, from −27 up.", "By our own fit to the orders' energies, the couplings compete. So a non-collinear order, which this search leaves out, may be lower.", "This order strains the crystal by up to 1.3% and shifts atoms by up to 0.06 Å, which is averaged out in the structure above.", "Band gap (r²SCAN+D4): none, so it is a metal. The density of states at the Fermi level, averaged over about 0.1 eV, is 0.49 per eV per atom."], "on_the_method": {"caveats": ["By our own fit to the orders' energies, the couplings compete. So a non-collinear order, which this search leaves out, may be lower."]}}, "run_times": {"this_calculation": ["r²SCAN+D4 single point, 8 runs (12 atoms, spin-polarised): from 23 s (75 k-points) to 4.7 min (245 k-points, light settings) on 4 vCPUs, summing to 12 min.", "r²SCAN+D4 single point (24 atoms, 160 k-points, spin-polarised, light settings): 7.2 min on 32 vCPUs (AMD EPYC).", "r²SCAN+D4 relaxation, 9 runs (spin-polarised): from 12 s (12 atoms, 245 k-points, 6 steps) to 2.2 min (12 atoms, 320 k-points, 8 steps) on 16 vCPUs, summing to 7.0 min.", "r²SCAN+D4 single point, 19 runs (12 atoms, light settings): from 10 s (245 k-points) to 2.2 min (196 k-points, spin-polarised) on 4 vCPUs, summing to 11 min.", "r²SCAN+D4 single point, 18 runs (spin-polarised): from 10 s (12 atoms, 245 k-points, light settings) to 65 s (24 atoms, 160 k-points, light settings) on 16 vCPUs, summing to 8.8 min.", "r²SCAN+D4 single point with band energies (24 atoms, 224 k-points, bands at 135 k-points, spin-polarised): 78 s on 16 vCPUs (AMD EPYC).", "Together these used 9.9 vCPU-hours."]}}